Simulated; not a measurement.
{"formula": "MgTe", "space_group": "P6_3/mmc", "property": "point defect", "of": {"defect": "Sb on Te's site"}, "method": {"name": "HSE06 supercell at one k-point, with the atoms held where r²SCAN+rVV10 left them after a search in PBEsol, and corrected for its size", "program": "VASP 6.6.1, with our DFT code for the band gap and the permittivities, and pydefect 0.10.1 for the correction", "known_error": "Only two deep acceptors' levels were checked, which were 0.06 and 0.13 eV deeper than measured; it binds localised holes less deeply than our study in r²SCAN, by up to 2 eV in the widest gaps."}, "notes": ["Charges from +3 to −1 were calculated, in a supercell of 48 atoms whose images lie 10.8 Å apart. There, at one mean-value k-point, away from Γ, VASP relaxed 15 defect structures with PBEsol, and then, with r²SCAN+rVV10, the best at each charge that the defect held. A relaxation stops, often at its first step in the second functional, once it is predicted to gain under 4 meV more in the first or 8 meV in the second, and that gain is counted. One that runs out of steps may have up to 50 meV left. The size correction (after Kumagai and Oba) uses a static permittivity of 16.5 to 19.9 by axis.", "Only the nearest neighbours are listed, so longer bonds may be left out.", "The remaining notes are on the crystal's structure and ground state.", "The gap in r²SCAN+rVV10 is typically 20 to 30% too narrow, by our tests.", "With spin–orbit coupling a gap in r²SCAN+rVV10 is usually too narrow, so it needn't be nearer the real one than the gap without."], "caution": "Some of these results are doubtful; see the notes after them.", "values": {"host_band_gap_eV": 1.51, "stable_charges": [3, 1, 0, -1], "further_charges_may_be_stable": true, "transition_levels": [{"charges": "+3/+1", "above_valence_band_eV": 0.01, "below_conduction_band_eV": 1.5}, {"charges": "+1/0", "above_valence_band_eV": 0.2, "below_conduction_band_eV": 1.31}, {"charges": "0/-1", "above_valence_band_eV": 0.38, "below_conduction_band_eV": 1.13}]}, "structure": {"cell": {"a": 4.191, "c": 6.839}, "sites": [["Mg", "2a", 0, 0, 0], ["Te", "2c", "1/3", "2/3", 0.25]], "relaxed_in": "r²SCAN+rVV10", "starting_structure": "a calculated one from the Open Quantum Materials Database"}, "ground_state": {"method": "r²SCAN+rVV10", "program": "our DFT code", "energy_above_hull_meV_per_atom": 23, "magnetic_order": "none"}, "notes_on_the_results": {"notes": ["VASP then ran HSE06 on six of the defect's structures and on the perfect cell, with the atoms held. Those are the states that were stable in r²SCAN or might become so, and the hybrid hasn't tested any other charge. The valence-band top is the perfect cell's highest level, moved by r²SCAN's step from its k-point to the true top, and the gap of 1.5 eV is HSE06's by our DFT code. These values leave out spin–orbit coupling, which narrows the ground state's gap by 0.25 eV.", "As the Fermi level rises through the gap, the defect's charge goes from +3 to +1, then 0, then −1. (+3/+1) lies 0.01 eV above the valence-band top and 1.50 eV below the conduction-band bottom. It takes more than one electron at once, but there the charge +2 lies 0.05 eV higher, so near that a negative U isn't shown. (+1/0) lies 0.20 eV above the valence-band top and 1.31 eV below the conduction-band bottom. (0/−1) lies 0.38 eV above the valence-band top and 1.13 eV below the conduction-band bottom.", "Counting from the valence-band top, the study from r²SCAN+rVV10's energies, in the same gap, has (+2/+1) at 0.07 eV; (+1/0) unsettled at 0.11 eV; (0/−1) at 0.54 eV. That study's energy at a charge of 0 isn't plain r²SCAN's, whose self-interaction tends to spread a carrier. The trapped hole's energy is taken from its orbital, as calculated in the same structure without that carrier.", "At a charge of −1, it has 6 Mg at 2.88 Å, where Te had 6 Mg at 2.96 Å. At a charge of 0, with one unpaired electron and 48% of the atoms' spin on one Sb, it has 6 Mg at 2.91 to 3.06 Å, where Te had 6 Mg at 2.96 Å. At a charge of +1, it has 6 Mg at 2.92 to 3.52 Å and 1 Te at 3.24 Å, where Te had 6 Mg at 2.96 Å, and lies 0.4 Å off the site. At a charge of +3, it has 3 Mg at 2.75 to 3.14 Å and 2 Te at 2.94 to 2.97 Å, where Te had 6 Mg at 2.96 Å (of which 3 Mg are now 3.43 to 4.11 Å away), and lies 1.2 Å off the site, and one Mg atom has moved 0.8 Å away from the defect's site.", "With self-interaction taken out, the study in r²SCAN traps a hole 0.54 eV from the valence-band top, at a charge of 0. Methods can differ by half an eV or more on such a carrier, even on one structure.", "That near the valence-band top, and at so high a charge, (+3/+1) may not lie in the gap at all, given the error of the correction for the cell's size.", "The charge 0 is stable by only 0.09 eV, which is within this method's error, so it may not be stable at all.", "The remaining notes are on the crystal's structure and ground state.", "The crystal lies 23 meV per atom above another structure of this formula, a measured one (COD 1538744) in space group P6_3mc."]}, "run_times": {"this_property": ["Our DFT code, r²SCAN single point, 2 runs (4 atoms): 4 s (144 k-points) and 6 s (486 k-points) on 4 vCPUs (AMD EPYC).", "Our DFT code, r²SCAN single point with band energies, 3 runs (4 atoms): from 3 s (144 k-points, bands at 21 k-points) to 7 s (144 k-points, bands at 65 k-points) on 4 vCPUs (AMD EPYC), summing to 15 s.", "Our DFT code, HSE06 single point with band energies (4 atoms, 196 k-points, bands at 2 k-points): 23 s on 16 vCPUs (AMD EPYC).", "Our DFT code, r²SCAN DFPT Γ-point phonons, permittivity and Born charges with their ground state (4 atoms, 196 k-points, 600-point k-mesh for the density and further k-points of its own for the field's response): 49 s on 4 vCPUs (AMD EPYC).", "pydefect, finite-size charge corrections, 26 runs: 2 to 4 s each on 4 vCPUs, summing to 61 s.", "Its runs, timed or not, include those on the perfect crystal, and the semilocal search for the defect's structures."]}}